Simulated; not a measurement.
{"formula": "Au5Zn5Al2", "space_group": "R-3m", "property": "Mössbauer parameters", "of": {"nucleus": "197Au"}, "method": {"name": "r²SCAN", "program": "dft", "known_error": "Those of linear gold(I) were 11 to 38% too small, and those of square-planar gold(III) up to 1.9 mm/s off, most of all where the measured one is near zero."}, "notes": ["Spin–orbit coupling is left out, which can move the gradients at and beside Au. In our tests it moved some heavy elements' by next to nothing, and Bi's in Bi₂Se₃ by over half.", "The line was fitted to shifts from −1.47 to +2.45 mm/s, so one outside that range may be further off."], "caution": "Some of these results are doubtful; see the notes after them.", "structure": {"cell": {"a": 4.356, "c": 36.077}, "sites": [["Au", "3a", 0, 0, 0], ["Au", "6c", 0, 0, 0.1433], ["Au", "6c", 0, 0, 0.3877], ["Zn", "3b", 0, 0, 0.5], ["Zn", "6c", 0, 0, 0.2209], ["Zn", "6c", 0, 0, 0.3039], ["Al", "6c", 0, 0, 0.0743]], "relaxed_in": "r²SCAN", "starting_structure": "a calculated one from the Alexandria database"}, "values": {"sites": {"Au1": {"isomer_shift_mm_per_s": null, "quadrupole_splitting_mm_per_s": -0.07}, "Au2": {"isomer_shift_mm_per_s": null, "quadrupole_splitting_mm_per_s": -0.3, "Vzz_1e21_V_per_m2": -2.81, "asymmetry": 0.05, "Vzz_axis": "along c (towards a neighbouring Al)"}, "Au3": {"isomer_shift_mm_per_s": null, "quadrupole_splitting_mm_per_s": 1.17, "Vzz_1e21_V_per_m2": 11.0, "asymmetry": 0.02, "Vzz_axis": "along c"}}}, "ground_state": {"method": "r²SCAN", "program": "dft", "energy_above_hull_meV_per_atom": 84, "magnetic_order": "none"}, "notes_on_the_results": {"notes": ["The parameters are for atoms at rest. Velocities are for the γ ray of 77.3 keV. The splitting has the sign of eQVzz, for the ground level's tabulated quadrupole moment Q of +547 mb (Stone, IAEA, INDC(NDS)-0833, 2021). A site's number counts its element's sites in the structure's order.", "At Au1 the isomer shift comes out as +1.97 mm/s.", "At Au1, a coarser mesh of k-points changes the quadrupole splitting by 0.06 mm/s.", "So its gradient, in 10²¹ V/m², isn't given as a value: Vzz = −0.67 at 17° to its shortest bond (to Al) and η = 0.13.", "At Au2 the isomer shift comes out as +3.37 mm/s.", "At Au2, a coarser mesh of k-points changes the quadrupole splitting by 0.07 mm/s.", "At Au3 the isomer shift comes out as +4.16 mm/s.", "By Löwdin's projections in the DFT code, Au1's d orbitals hold 9.74 electrons, and dxy + dx²−y² − (dxz + dyz)/2 − dz² is +0.05, with z along the axis of Vzz; Au2's d orbitals hold 9.74 electrons, and dxy + dx²−y² − (dxz + dyz)/2 − dz² is +0.04, with z along the axis of Vzz; Au3's d orbitals hold 9.70 electrons, and dxy + dx²−y² − (dxz + dyz)/2 − dz² is −0.08, with z along the axis of Vzz. These counts move charge from anions to cations, so they compare only between sites with like neighbours, and to about 0.03 electron. A positive imbalance makes Vzz more positive, but uneven p orbitals, which aren't counted, often outweigh it.", "The isomer shift is against a source in Pt, from the density at the nucleus by a straight line that is fitted to the measured shifts of 12 sites. It misses those by nearly a fifth of their range, so the shift isn't given as a value.", "The remaining notes are on the crystal's structure and ground state.", "The crystal's relaxation began in space group C2/m with 12 atoms in the primitive cell, and ended within 0.03 Å of the higher symmetry of space group R-3m."]}, "run_times": {"this_property": ["r²SCAN single point with electric field gradients (12 atoms, 960 k-points): 2.7 min on 4 vCPUs (Intel Xeon).", "r²SCAN single point with electric field gradients on a coarser k-mesh as a check (12 atoms, 512 k-points): 82 s on 4 vCPUs (Intel Xeon).", "r²SCAN single point (12 atoms, 512 k-points): 21 s on 16 vCPUs (AMD EPYC).", "Together these used 22 vCPU-minutes."]}}